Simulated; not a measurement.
{"formula": "RbHgAsSe3", "space_group": "P2_1/m", "property": "electric field gradients and quadrupole couplings", "method": {"name": "r²SCAN+rVV10", "program": "dft", "known_error": "These runs use's own PAW data, which differ from the ground state's."}, "notes": ["The gradients are for atoms at rest. Vzz is the tensor's principal value of largest size. A coupling is the size of eQVzz/h, for the isotope's tabulated quadrupole moment Q (Stone, IAEA, INDC(NDS)-0833, 2021). A site's number counts its element's sites in the structure's order.", "Spin–orbit coupling is left out, which can move the gradients at and beside Hg. In our tests it moved some heavy elements' by next to nothing, and Bi's in Bi₂Se₃ by over half.", "We haven't compared a gradient at Hg with measurement, so the known error doesn't cover it.", "The remaining notes are on the crystal's structure and ground state.", "Without spin–orbit coupling, a narrow gap in r²SCAN+rVV10 of a compound of Sb, Te, Hg or Tl can be too wide as well as too narrow."], "caution": "Some of these results are doubtful; see the notes after them.", "values": {"sites": {"Rb": {"Vzz_1e21_V_per_m2": -2.28, "asymmetry": 0.74, "isotope": "87Rb", "quadrupole_coupling_size_MHz": 7.37, "highest_NQR_line_MHz": 4.01}, "Hg": {"Vzz_1e21_V_per_m2": 15.8, "asymmetry": 0.81, "Vzz_axis": "towards a neighbouring Se", "isotope": "201Hg", "quadrupole_coupling_size_MHz": 148, "highest_NQR_line_MHz": 81.6}, "As": {"Vzz_1e21_V_per_m2": -12.4, "asymmetry": 0.2, "isotope": "75As", "quadrupole_coupling_size_MHz": 93.1, "highest_NQR_line_MHz": 46.9}, "Se1": {"Vzz_1e21_V_per_m2": -10.1, "asymmetry": 0.29}, "Se2": {"Vzz_1e21_V_per_m2": 26.4, "asymmetry": 0.12}, "Se3": {"Vzz_1e21_V_per_m2": -5.95, "asymmetry": 0.22}}}, "structure": {"cell": {"a": 7.994, "b": 4.103, "c": 10.921, "beta": 109.14}, "sites": [["Rb", "2e", 0.2727, 0.25, 0.3007], ["Hg", "2e", 0.0989, 0.25, 0.6331], ["As", "2e", 0.6816, 0.25, 0.1096], ["Se", "2e", 0.0912, 0.25, 0.8732], ["Se", "2e", 0.5578, 0.25, 0.8797], ["Se", "2e", 0.7499, 0.25, 0.4476]], "relaxed_in": "r²SCAN+rVV10", "starting_structure": "a calculated one from the Alexandria database"}, "ground_state": {"method": "r²SCAN+rVV10", "program": "dft", "energy_above_hull_meV_per_atom": 43, "magnetic_order": "none"}, "notes_on_the_results": {"notes": ["Where the asymmetry is near 1, Vzz's sign and axis say little.", "The remaining notes are on the crystal's structure and ground state.", "The crystal's relaxation moved far from the starting structure."]}, "run_times": {"this_property": ["r²SCAN+rVV10 single point with electric field gradients (12 atoms, 120 k-points): 17 s on 4 vCPUs (Intel Xeon)."]}}